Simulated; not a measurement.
{"formula": "Sn4As3", "space_group": "R-3m", "property": "the optical frequencies, with the atoms that move in each", "method": {"name": "lattice dynamics at Γ, starting from the crystal as relaxed in r²SCAN", "program": "our DFT code", "run_in": "r²SCAN", "as_run": ["Our DFT code calculated the vibrations at Γ by perturbation theory in r²SCAN, for the relaxed crystal."], "in_general": "The harmonic frequencies at the zone centre of the primitive cell are calculated in the ground state's own method and magnetic order, for a metal or an insulator. They leave out the longitudinal shift, anharmonicity and the rest of the zone, so they can't show that a crystal is stable. Against 15 or more crystals' measurements, r²SCAN's and HSE06's highest frequency was typically 2 or 3% off, more if soft. Our DFT code gives the force constants, or VASP the forces on displaced atoms, from which our own scripts take them. The scripts impose the crystal's symmetry and the acoustic sum rule, and find the modes."}, "notes": ["Our DFT code calculated the vibrations at Γ by perturbation theory in r²SCAN, for the relaxed crystal."], "values": {"lowest_optical_vibration_at_Γ_in_cm⁻¹": 40, "highest_vibration_at_Γ_without_the_longitudinal_shift_in_cm⁻¹": 171}, "structure": {"cell": {"a": 4.111, "c": 36.438}, "sites": [["Sn", "6c", 0, 0, 0.1352], ["Sn", "6c", 0, 0, 0.2893], ["As", "3a", 0, 0, 0], ["As", "6c", 0, 0, 0.4299]], "relaxed_in": "r²SCAN", "starting_structure": "a calculated one from the Materials Project"}, "notes_on_the_results": {"notes": ["Optical vibrations at Γ in cm⁻¹, each with the element that has the largest share of its kinetic energy: 40 (×2, 79% Sn), 53 (×2, 73% Sn), 68 (70% Sn), 81 (×2, 93% Sn), 81 (63% Sn), 113 (×2, 76% As), 116 (74% As), 133 (84% Sn), 143 (×2, 66% As), 157 (×2, 71% As), 162 (53% Sn), 171 (64% As).", "Each element's frequency in cm⁻¹, if one of its atoms moved in every primitive cell, all in step, with the other atoms held, as a root mean square over sites and directions: Sn 93 and As 121. The root mean square of all the frequencies at Γ, with the three acoustic ones as zero, is 106 cm⁻¹."]}, "run_times": {"this_calculation": ["Our DFT code, r²SCAN DFPT Γ-point phonons with their ground state (7 atoms, 675 k-points): 13 min on 16 vCPUs (AMD EPYC)."]}}